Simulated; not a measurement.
{"material": "amorphous Y₀.₆Si₀.₄O₁.₇ on Ga₂AsP", "family": "amorphous insulators on silicon, germanium and other cubic channels", "design": {"channel": "Ga2AsP", "host": "Y", "guest": "Si", "share": 0.4, "nitrogen": 0}, "what": "one cell of amorphous Y₀.₆Si₀.₄O₁.₇", "formula": "Y24O68Si16", "method": "Quenched from the melt with the learned potential PET-MAD, which also gave the vibrations, and relaxed with its cell in r²SCAN (our DFT code). The gap with vibrations is from one snapshot, so its difference from the gap at rest is noisy. A gap is at Γ. It passes over one filled level for every 20 anions, and up to as many empty ones that are spread over fewer than ten atoms. The optical permittivity is from r²SCAN in VASP.", "check_against_measurements": {"summary": "This method failed its check, against internal photoemission from one group on 12 channels and photoemission from seven groups on silicon. Between channels, a change in the insulator's conduction edge over the channel's valence edge was 0.68 eV off (root mean square), where 0.5 was allowed and predicting no change gives 0.70. A change of insulator was 0.69 eV off for electrons, against 0.64, and 0.87 for holes, against 0.92. Without silica, both were about twice as far off as predicting no change. Against internal photoemission, the conduction edges of insulators other than silica lay 0.5 eV too low on silicon, on average, and 0.5 eV too high on germanium. Barriers for holes were 0.7 eV too high on average, and Al₂O₃'s and HfO₂'s on silicon 0.9 to 2.3 eV too high. Nine of the alloy channels weren't compared, SiGe among them. The channel's gap, which the barrier for electrons subtracts, is unchecked, as are the density, the permittivity and the bonds.", "properties": {}}, "caveats": ["By our own rule, a cell is partly crystallised if its cations' strongest Bragg peak is over half a perfect crystal's. Glassy ones have 0.15 to 0.4 of it, and some lie between.", "The hybrid's gaps of these glasses can miss those of real films by about 2 eV either way. Silica's is 9.9 eV against a measured 8.9 (Afanas'ev and Stesmans, 2000)."], "quench_ps": 14.1, "partly_crystallised": false, "density_g_cm3": 4.145, "optical_permittivity_zz": 3.163, "gap_ev": {"r2scan": 4.616, "hse06": 5.702, "dielectric_dependent_pbe0": 7.075, "dielectric_dependent_pbe0_with_vibrations": 6.759}, "cations": {"Si": {"anions_around": 4.0, "median_bond_angstrom": 1.63}, "Y": {"anions_around": 7.125, "median_bond_angstrom": 2.346}}, "largest_force_left_ev_angstrom": 0.038, "structure_from_learned_potential": {"lattice_angstrom": [[11.405, 0.0, 0.0], [0.0, 11.405, 0.0], [0.0, 0.0, 11.405]], "sites_fractional": [["Si", 0.8295, 0.277, 0.1592], ["O", 0.443, 0.8926, 0.7978], ["O", 0.2136, 0.2677, 0.0343], ["Si", 0.6675, 0.0541, 0.8871], ["Y", 0.0727, 0.1636, 0.181], ["O", 0.258, 0.1064, 0.2188], ["O", 0.9501, 0.2906, 0.0828], ["Y", 0.5587, 0.3905, 0.0763], ["O", 0.3881, 0.8041, 0.3547], ["O", 0.0468, 0.72, 0.9493], ["O", 0.7641, 0.6009, 0.3162], ["O", 0.8184, 0.2698, 0.6955], ["O", 0.6549, 0.5514, 0.0294], ["O", 0.2015, 0.1225, 0.4514], ["Y", 0.8514, 0.0177, 0.3982], ["Si", 0.079, 0.1566, 0.5149], ["Y", 0.3938, 0.5262, 0.3294], ["O", 0.1746, 0.5182, 0.8302], ["Si", 0.1976, 0.8194, 0.6392], ["Y", 0.3156, 0.2425, 0.3475], ["O", 0.0009, 0.4598, 0.404], ["Si", 0.3203, 0.8832, 0.8688], ["Y", 0.4423, 0.2855, 0.8191], ["Y", 0.3876, 0.0042, 0.6173], ["O", 0.8359, 0.6968, 0.7401], ["O", 0.9485, 0.6317, 0.1377], ["O", 0.0207, 0.486, 0.6597], ["Y", 0.911, 0.3753, 0.5597], ["O", 0.1355, 0.3145, 0.2814], ["O", 0.9841, 0.9757, 0.8015], ["O", 0.8166, 0.7138, 0.9669], ["O", 0.1863, 0.4865, 0.0669], ["Y", 0.1613, 0.1006, 0.8082], ["Si", 0.4226, 0.7825, 0.2163], ["O", 0.5528, 0.6321, 0.7767], ["Y", 0.0648, 0.3869, 0.945], ["O", 0.6364, 0.3777, 0.8243], ["O", 0.3325, 0.1556, 0.7272], ["O", 0.1224, 0.8073, 0.2401], ["Y", 0.5533, 0.5193, 0.618], ["Si", 0.9371, 0.6441, 0.9977], ["O", 0.9003, 0.8397, 0.2953], ["Si", 0.9795, 0.9527, 0.6618], ["Y", 0.874, 0.9096, 0.9529], ["Y", 0.729, 0.5562, 0.8573], ["Y", 0.9639, 0.6445, 0.3387], ["O", 0.1211, 0.2791, 0.8053], ["Si", 0.713, 0.4684, 0.3112], ["O", 0.6509, 0.9699, 0.3495], ["O", 0.1561, 0.5669, 0.2878], ["Y", 0.1934, 0.4044, 0.6681], ["Y", 0.7224, 0.7034, 0.1412], ["Si", 0.598, 0.3002, 0.4746], ["O", 0.5831, 0.4674, 0.2558], ["Y", 0.6079, 0.8154, 0.7261], ["O", 0.2288, 0.6882, 0.6769], ["O", 0.9505, 0.1684, 0.4561], ["O", 0.0472, 0.0071, 0.3133], ["O", 0.2334, 0.9085, 0.7491], ["O", 0.0745, 0.0581, 0.6232], ["O", 0.3704, 0.8976, 0.155], ["O", 0.3661, 0.3779, 0.1879], ["O", 0.09, 0.2848, 0.5691], ["O", 0.383, 0.4429, 0.9651], ["O", 0.699, 0.3996, 0.4421], ["O", 0.8132, 0.3891, 0.2476], ["O", 0.8489, 0.1497, 0.2285], ["O", 0.6398, 0.1718, 0.432], ["O", 0.0032, 0.9598, 0.0979], ["O", 0.3901, 0.446, 0.7085], ["Y", 0.2519, 0.9489, 0.3377], ["O", 0.6805, 0.7103, 0.5711], ["O", 0.7119, 0.936, 0.8218], ["Y", 0.6895, 0.057, 0.135], ["Y", 0.351, 0.5917, 0.8365], ["O", 0.4712, 0.3392, 0.4314], ["O", 0.2549, 0.8854, 0.5301], ["O", 0.4609, 0.2393, 0.9959], ["O", 0.5657, 0.0299, 0.9833], ["O", 0.8696, 0.9536, 0.5769], ["O", 0.5226, 0.1215, 0.2318], ["O", 0.2981, 0.7586, 0.9318], ["O", 0.5354, 0.8994, 0.575], ["O", 0.7844, 0.0861, 0.9619], ["O", 0.2778, 0.9999, 0.9391], ["O", 0.4279, 0.0667, 0.4284], ["Si", 0.0117, 0.8981, 0.2258], ["Y", 0.3922, 0.0816, 0.0753], ["O", 0.5626, 0.7608, 0.2247], ["O", 0.6247, 0.1561, 0.79], ["O", 0.7547, 0.8868, 0.1034], ["O", 0.3634, 0.6584, 0.1761], ["Si", 0.8024, 0.6464, 0.6101], ["O", 0.7042, 0.2659, 0.0954], ["Si", 0.5545, 0.0751, 0.3624], ["Si", 0.2899, 0.3867, 0.0655], ["Y", 0.5704, 0.7828, 0.4283], ["Si", 0.1309, 0.4399, 0.3513], ["O", 0.9261, 0.5257, 0.9172], ["O", 0.0534, 0.8262, 0.6403], ["O", 0.9069, 0.6569, 0.5191], ["O", 0.596, 0.3035, 0.6199], ["Si", 0.6877, 0.2766, 0.7356], ["O", 0.249, 0.4245, 0.4362], ["O", 0.7578, 0.5116, 0.6431], ["Y", 0.0401, 0.6421, 0.7533], ["Y", 0.1824, 0.6751, 0.1065], ["O", 0.4901, 0.6067, 0.4669]]}, "structure_after_r2scan": {"lattice_angstrom": [[11.128, -0.076, 0.121], [-0.076, 11.274, 0.382], [0.121, 0.382, 11.736]], "sites_fractional": [["Si", 0.8294, 0.2809, 0.158], ["O", 0.4572, 0.8973, 0.7838], ["O", 0.2073, 0.2804, 0.0531], ["Si", 0.6607, 0.045, 0.8946], ["Y", 0.0727, 0.1719, 0.1852], ["O", 0.2591, 0.1075, 0.2218], ["O", 0.952, 0.2957, 0.08], ["Y", 0.551, 0.3815, 0.0817], ["O", 0.3829, 0.7942, 0.3563], ["O", 0.0475, 0.7274, 0.949], ["O", 0.7635, 0.6009, 0.3144], ["O", 0.815, 0.2588, 0.7087], ["O", 0.6452, 0.5448, 0.0215], ["O", 0.1976, 0.1326, 0.4492], ["Y", 0.8463, 0.025, 0.4074], ["Si", 0.0774, 0.159, 0.5198], ["Y", 0.4009, 0.5256, 0.3338], ["O", 0.1782, 0.5199, 0.8287], ["Si", 0.1984, 0.8217, 0.6427], ["Y", 0.3175, 0.2421, 0.3404], ["O", 0.9959, 0.4567, 0.4148], ["Si", 0.3325, 0.8912, 0.8583], ["Y", 0.412, 0.2827, 0.8237], ["Y", 0.4009, 0.0021, 0.608], ["O", 0.8335, 0.6915, 0.7306], ["O", 0.9361, 0.6372, 0.1347], ["O", 0.0192, 0.4778, 0.674], ["Y", 0.9083, 0.37, 0.5726], ["O", 0.1309, 0.3187, 0.286], ["O", 0.9794, 0.977, 0.7969], ["O", 0.8121, 0.7124, 0.9581], ["O", 0.1781, 0.5016, 0.0632], ["Y", 0.1659, 0.1066, 0.7744], ["Si", 0.4169, 0.7811, 0.2212], ["O", 0.5611, 0.6359, 0.7699], ["Y", 0.0769, 0.3855, 0.9388], ["O", 0.6253, 0.377, 0.8096], ["O", 0.3435, 0.1515, 0.7015], ["O", 0.1068, 0.8063, 0.2473], ["Y", 0.5608, 0.5189, 0.6223], ["Si", 0.9346, 0.6449, 0.9973], ["O", 0.8851, 0.8508, 0.3065], ["Si", 0.97, 0.9448, 0.6656], ["Y", 0.8802, 0.9109, 0.9584], ["Y", 0.7259, 0.5507, 0.8566], ["Y", 0.961, 0.6504, 0.3358], ["O", 0.1921, 0.2845, 0.8204], ["Si", 0.716, 0.4654, 0.3092], ["O", 0.6523, 0.973, 0.3402], ["O", 0.1448, 0.5692, 0.2816], ["Y", 0.2011, 0.4163, 0.659], ["Y", 0.7123, 0.6916, 0.1324], ["Si", 0.598, 0.2938, 0.4764], ["O", 0.5853, 0.468, 0.2525], ["Y", 0.6348, 0.8203, 0.7116], ["O", 0.2342, 0.6885, 0.6798], ["O", 0.9468, 0.1804, 0.4659], ["O", 0.0439, 0.0103, 0.32], ["O", 0.2394, 0.9101, 0.7436], ["O", 0.0717, 0.0406, 0.61], ["O", 0.3529, 0.8938, 0.1595], ["O", 0.3627, 0.387, 0.1904], ["O", 0.0935, 0.2635, 0.6066], ["O", 0.3815, 0.4507, 0.9718], ["O", 0.7048, 0.3919, 0.4377], ["O", 0.8146, 0.3928, 0.2385], ["O", 0.8482, 0.1529, 0.2343], ["O", 0.6373, 0.1649, 0.434], ["O", 0.9996, 0.9736, 0.1082], ["O", 0.391, 0.4526, 0.7109], ["Y", 0.2483, 0.947, 0.3426], ["O", 0.6876, 0.7051, 0.5615], ["O", 0.7102, 0.9289, 0.8359], ["Y", 0.6947, 0.049, 0.1358], ["Y", 0.3576, 0.5988, 0.8364], ["O", 0.4699, 0.3317, 0.4298], ["O", 0.2562, 0.8877, 0.5306], ["O", 0.4576, 0.238, 0.9942], ["O", 0.5606, 0.0178, 0.9962], ["O", 0.8534, 0.945, 0.5889], ["O", 0.5263, 0.1324, 0.2267], ["O", 0.3083, 0.7649, 0.9286], ["O", 0.551, 0.8985, 0.5622], ["O", 0.7812, 0.0845, 0.9608], ["O", 0.2896, 0.0105, 0.9194], ["O", 0.4233, 0.0589, 0.4157], ["Si", 0.0016, 0.9069, 0.2349], ["Y", 0.3845, 0.0782, 0.0736], ["O", 0.5609, 0.7657, 0.2253], ["O", 0.6113, 0.1474, 0.7979], ["O", 0.7578, 0.8763, 0.1028], ["O", 0.3612, 0.6569, 0.1808], ["Si", 0.8117, 0.6433, 0.603], ["O", 0.7064, 0.2652, 0.0925], ["Si", 0.5548, 0.0779, 0.3543], ["Si", 0.2834, 0.4023, 0.0739], ["Y", 0.5758, 0.7803, 0.4225], ["Si", 0.1247, 0.4408, 0.3523], ["O", 0.9306, 0.5271, 0.9216], ["O", 0.0503, 0.8206, 0.6529], ["O", 0.922, 0.6623, 0.5163], ["O", 0.5974, 0.2947, 0.6161], ["Si", 0.6775, 0.2686, 0.7381], ["O", 0.2434, 0.426, 0.4365], ["O", 0.7668, 0.5047, 0.6359], ["Y", 0.0392, 0.6378, 0.7608], ["Y", 0.1798, 0.6877, 0.1085], ["O", 0.4984, 0.5977, 0.4653]]}, "run_times": ["r²SCAN and HSE06 on the channel's crystal in our DFT code (8 atoms): 49 s on 16 vCPUs (AMD EPYC).", "melt, quench and vibrations of the glass with PET-MAD, 6 runs (108 atoms): 786 to 2,354 s each on 4 vCPUs (AMD EPYC, Intel Xeon).", "r²SCAN relaxation of the glass in our DFT code, 6 runs (108 atoms): 112 to 362 s each on 16 vCPUs (AMD EPYC, Intel Xeon).", "levels of the glass in our DFT code, once with HSE06 and twice with dielectric-dependent PBE0, 6 runs (108 atoms): 221 to 355 s each on 16 vCPUs (AMD EPYC, Intel Xeon).", "melt and quench of the insulator on the channel with PET-MAD, 10 runs (227 atoms): 873 to 2,017 s each on 16 vCPUs (AMD EPYC).", "r²SCAN relaxation of the stack in our DFT code, 10 runs (227 atoms): 156 to 413 s each on 16 vCPUs (AMD EPYC, Intel Xeon)."]}